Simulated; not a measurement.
{"formula": "K3ClF2", "space_group": "Immm", "property": "band gap", "method": {"name": "HSE06, without phonons or spin–orbit coupling, but for the values that name the coupling", "program": "dft"}, "values": {"band_gap_eV": 6.69, "gap_type": "direct", "valence_top_at": "Γ", "conduction_bottom_at": "Γ", "least_direct_gap_eV": 6.69, "band_gap_with_spin_orbit_eV": 6.68}, "structure": {"cell": {"a": 4.024, "b": 5.169, "c": 13.375}, "sites": [["K", "2a", 0, 0, 0], ["K", "4j", 0.5, 0, 0.3077], ["Cl", "2c", 0.5, 0.5, 0], ["F", "4i", 0, 0, 0.1886]], "relaxed_in": "r²SCAN+rVV10", "starting_structure": "a calculated one from the Alexandria database"}, "ground_state": {"method": "r²SCAN+rVV10", "program": "dft", "energy_above_hull_meV_per_atom": 38, "band_gap_eV": 5.8, "magnetic_order": "none"}, "notes_on_the_results": {"notes": ["The gap with spin–orbit coupling is HSE06's, less the 0.01 eV that the coupling takes from the gap in r²SCAN on this structure."], "on_the_method": {"known_error": "In our tests on 19 halides to which it gave over 6 eV, HSE06 was 2 eV narrower than the measured gap on average."}}, "run_times": {"this_property": ["HSE06 single point with band energies (6 atoms, 48 k-points, bands at 2 k-points): 11 s on 16 vCPUs (Intel Xeon).", "r²SCAN single point, 2 runs (6 atoms): 9 s (72 k-points) and 14 s (288 k-points) on 4 vCPUs (Intel Xeon).", "r²SCAN single point with band energies, 2 runs (6 atoms, 72 k-points): 5 s (bands at 4 k-points) and 8 s (bands at 77 k-points) on 4 vCPUs (Intel Xeon).", "r²SCAN+SOC single point with band energies (6 atoms, 72 k-points, with a search for the band edges over many further k-points): 6 s on 16 vCPUs (Intel Xeon).", "Together these used 6.9 vCPU-minutes.", "Of these, the runs added for a study of the band edges with spin–orbit coupling (methods run: r²SCAN, r²SCAN+SOC) used 4.0 vCPU-minutes.", "A calculation may also rest on runs that weren't added for it."]}}